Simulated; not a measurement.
{"formula": "PuBi", "space_group": "Fm-3m", "property": "relaxed structure and formation energy", "method": {"name": "r²SCAN+rVV10", "program": "dft", "known_error": "On compounds of Pa to Cm in our tests, with or without rVV10, it missed over 50 measured formation enthalpies by 0.07 to 0.08 eV per atom and 147 volumes by 2.2% on average."}, "notes": ["A learned potential took the relaxation's first steps, and DFT finished it. No distortion of lower symmetry was looked for, except any that an order of spins or orbitals brings, so the crystal may be unstable against one.", "The values with spin–orbit coupling rest on a further run, with no atom moved and the spins started along c. All the others leave it out. With Pa to Cm we haven't tested the coupling's effect on the formation energy against measurement, and it can differ much between functionals and between programs.", "The hull is built from a list of measured and predicted phases of these elements, in the same method. Most of those were relaxed by a learned potential and then loosely by DFT, which in a few left the potential's cell as it was.", "In our tests the cohesive energies of Th to Cm missed by up to 1 eV per atom.", "Without spin–orbit coupling, which lowers free atoms of Tl, Pb, Bi and Po, the cohesive energy is too high.", "The density takes Pu's mass number as 244.", "A partly filled 5f shell has several states in r²SCAN, and a calculation can end in one that is up to 0.1 eV per atom above the lowest, with another gap and another ranking of the magnetic orders. In our tests, r²SCAN's volumes for metals with moments on plutonium ran from 6% too small to 10% too large.", "The moments on plutonium are the spins alone, without the orbital moment, which opposes the spin and is usually as large or larger. The real moments on plutonium, and their order, may be quite different, and in many such metals they vanish. With five 5f electrons plutonium's real moment is about 1 μB at most, and with six it is zero, so a larger spin here doesn't mean a larger real moment.", "Plutonium has no stable isotope, so this crystal is radioactive.", "DFT can miss strong correlation in the 5f bands of plutonium, so the real states at the Fermi level may be quite different.", "r²SCAN+rVV10 can give a metal moments that are too large, or that the real one lacks, and can choose the wrong order."], "caution": "Some of these results are doubtful; see the notes after them.", "structure": {"cell": {"a": 6.451}, "sites": [["Pu", "4a", 0, 0, 0], ["Bi", "4b", 0.5, 0.5, 0.5]], "relaxed_in": "r²SCAN+rVV10", "before_relaxation": {"source": "a calculated one from the Materials Project", "space_group": "Fm-3m", "cell": {"a": 6.449}, "sites": [["Pu", "4a", 0, 0, 0], ["Bi", "4b", 0.5, 0.5, 0.5]]}}, "values": {"formation_energy_eV_per_atom": -0.713, "energy_above_hull_meV_per_atom": 0, "cohesive_energy_eV_per_atom": 3.84, "band_gap_eV": 0.0, "states_at_fermi_level_per_eV_per_atom": null, "unenhanced_sommerfeld_coefficient_mJ_per_K2_per_mol_of_atoms": null, "density_g_per_cm3": 11.21, "volume_Å3_per_atom": 33.56, "magnetic_order": "antiferromagnetic", "kind_of_order_is_decided_in_this_method": true, "net_moment_μB_per_formula_unit": 0.0, "formation_energy_with_spin_orbit_eV_per_atom": -0.686, "band_gap_with_spin_orbit_eV": 0.0, "states_at_fermi_level_with_spin_orbit_per_eV_per_atom": null, "dimensions_of_bonding": 3, "is_polar": false, "nearest_neighbours_Å": {"Pu–Bi": 3.23}, "neighbours": {"Pu": "6 Bi at 3.23 Å [octahedron]", "Bi": "6 Pu at 3.23 Å [octahedron]"}, "lowest_mixture_of_other_formulas": [{"formula": "Pu4Bi3", "space_group": "I-43d", "share_of_atoms": 0.7, "formation_energy_eV_per_atom": -0.733, "structure_is_from": "the Materials Project"}, {"formula": "PuBi2", "space_group": "Cmcm", "share_of_atoms": 0.3, "formation_energy_eV_per_atom": -0.564, "structure_is_from": "Alexandria"}], "energy_above_that_mixture_meV_per_atom": -31}, "measured": ["Measured: density 11.62 g/cm³ (fcc).", "Measured: density 11.62 g/cm³ (NaCl type, X-ray density, X-ray diffraction).", "Measured: formation enthalpy -117 kJ/mol, or -0.60631 eV/atom (298 K).", "Measured: formation enthalpy -117 kJ/mol (298 K)."], "notes_on_the_results": {"notes": ["The formation energy is relative to distorted δ-Pu (not its usual form, antiferromagnetic in r²SCAN+rVV10, unlike the real metal) and rhombohedral Bi.", "Another structure of this formula, one from Alexandria in space group P4/mmm, lies 1 meV per atom above the crystal, which counts as a tie, and its volume is about 14% smaller.", "The relaxed crystal is itself among the listed phases, one from the Materials Project, and the Materials Project or the COD lists a sample in its space group.", "In its magnetic order, a distortion strains the crystal by up to 0.3%, which is averaged out in the structure that is given.", "No value is given for the states at the Fermi level or the Sommerfeld coefficient, since the states vary too steeply with energy there for an average to describe them."]}, "run_times": {"relaxation_and_ground_state": ["r²SCAN+rVV10 single point, 5 runs (spin-polarised): from 7 s (2 atoms, 5×5×5 k-mesh) to 51 s (4 atoms, 864 k-points, light settings) on 4 vCPUs (AMD EPYC), summing to 2.0 min.", "r²SCAN+rVV10 single point, 4 runs (8 atoms, spin-polarised): from 25 s (432 k-points, light settings) to 52 s (392 k-points) on 16 vCPUs (AMD EPYC), summing to 2.4 min.", "r²SCAN+rVV10 relaxation (2 atoms, 11×11×11 k-mesh, spin-polarised, 4 steps): 24 s on 4 vCPUs (AMD EPYC).", "r²SCAN+rVV10 relaxation, 5 runs (spin-polarised): from 14 s (2 atoms, 15×15×15 k-mesh, 2 steps) to 82 s (8 atoms, 147 k-points, 5 steps) on 16 vCPUs (AMD EPYC), summing to 5.0 min.", "r²SCAN+rVV10 single point with band energies (8 atoms, 392 k-points, bands at 90 k-points, spin-polarised): 40 s on 16 vCPUs (AMD EPYC).", "r²SCAN+rVV10 single point with density of states (8 atoms, 75 k-points, 600-point k-mesh for the density of states, spin-polarised): 28 s on 16 vCPUs (AMD EPYC).", "r²SCAN+rVV10+SOC single point with density of states (8 atoms, 75 k-points, 600-point k-mesh for the density of states): 3.0 min on 16 vCPUs (AMD EPYC).", "Together these used 3.2 vCPU-hours."]}}